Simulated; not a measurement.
{"property": "binding energies and charge levels of a defect pair", "host": "wurtzite GaN", "formula": "GaN", "space_group": "P6_3mc", "defect": "Be on a site of Ga next to Fe on a site of Ga", "symbol": "Be_Ga–Fe_Ga", "method": "The defects' values and the gaps are calculated by DFT, and not measured. The main ones are the hybrid HSE06's, with r²SCAN's beside them where those were obtained. The program is the DFT code, a plane-wave PAW code, at 420 eV, with one mean-value k-point in each supercell. In every functional the cell is held at r²SCAN's lattice, and the host's sites and the distances between them are r²SCAN's. At each charge r²SCAN relaxed many starts in the small cell (sites, bonds made or broken, spins and random moves), and the best of those in the main cell. HSE06 then relaxed the best few at the charges that might be stable, with further starts where a carrier might settle on one atom. Charged cells have Kumagai and Oba's correction (Phys. Rev. B 89, 195205), by our own code, with the static permittivity. Band edges are the perfect crystal's in the same functional, a hybrid's from a coarse mesh plus r²SCAN's change to a fine one, and they aren't shifted to the measured gap. As a check of the size, r²SCAN's lowest structures were relaxed again in the large cell. There is no spin–orbit coupling, dispersion term or vibrational energy. Each run's spin is collinear and fixed. Open shells with no net spin were tried only on dangling bonds in a covalent crystal, or where some moments had turned over by themselves. Holes on separate anions were mostly tried only with parallel spins, so their net spin is undecided.", "known_error": "Against 60 measured levels of pairs, most of them in Si and none a deep one in an oxide, this method's HSE06 missed by 0.09 eV on average and by at most 0.42, so close levels or spins may be in the wrong order, and 14 of the 60 came out metastable or at or beyond a band's edge. Against 18 measured binding energies HSE06 missed by 0.21 eV on average and by at most 0.74, nearly always binding too strongly. Other functionals' values weren't checked against measurements. Levels in wide-gap oxides and nitrides are probably less sure, since they move with the share of exact exchange. The large cell moved about 95% of r²SCAN's levels and bindings by 0.09 eV or less, though it tends to move a layered host's further. Searching 61 defects again, with three times the random moves, found a lower state in HSE06 for 5 of them, by 0.2 to 0.5 eV, and at 7 of 183 stable charges.", "definitions": "The two parts are nearest neighbours of their kinds of site, and an interstitial lies beside its partner or on an atom beside it. A binding energy is the separate parts' energy less the pair's, so it's positive where they attract. At a fixed charge the parts share it in the cheapest way that their counted states allow, which may leave a hole (h⁺) or an electron (e⁻) to the crystal. At a given Fermi level each has its own stable charge, and electrons come and go at that level. A neutral defect is the lowest of its neutral state and its charged ones with their carriers given to the crystal, at the band's edge or self-trapped. Each charge has the lowest sites, shape and spin that were found for it, so a level may join states on unlike sites. Levels are thermodynamic. Stable charges, structures and unlabelled values are HSE06's. A level at or just beyond an edge is of a localised state, and may lie inside the real gap, above all where HSE06's is too narrow. Another functional's values are for the same charges, from its own valence band, and may lie outside its own gap. They're left out where no such state was obtained in it, or its lowest isn't counted. A state isn't counted if a carrier has over 30% of its weight spread on the far half of the atoms, so shallow, hydrogen-like levels are missing, and such a donor or acceptor shows as charged across the gap. Nor is one in which the host breaks down at an extreme charge, by joining its anions with more holes than the parts bring or by further atoms leaving their sites, though most that have a milder charge's shape do count, as do most pairs with v_O at +2. Such states weren't searched in full. A state's energy is its cell's less the perfect cell's, with its electrons exchanged at the valence band's top and no reservoir for its atoms. Its nearest atoms are in Å from its middle. An atom's moment is the spin in its share of the cell, which can be a neighbour's dangling bond's. A small v is a vacancy.", "notes_with_values_in_HSE06_unless_they_name_another_method": [], "band_gap_eV": {"HSE06": 3.2, "r2SCAN": 2.35}, "binding_energies": {"at_fixed_charge": [{"reaction": "Be_Ga(0) + Fe_Ga(0) + h⁺ → Be_Ga–Fe_Ga(+1)", "binding_eV": {"HSE06": 0.25}}, {"reaction": "Be_Ga(0) + Fe_Ga(0) → Be_Ga–Fe_Ga(0)", "binding_eV": {"HSE06": 0.23, "r2SCAN": 0.58}}, {"reaction": "Be_Ga(-1) + Fe_Ga(0) → Be_Ga–Fe_Ga(-1)", "binding_eV": {"HSE06": 0.01, "r2SCAN": 0.01, "r2SCAN_in_the_large_cell": 0.01}}, {"reaction": "Be_Ga(-1) + Fe_Ga(-1) → Be_Ga–Fe_Ga(-2)", "binding_eV": {"HSE06": -0.41, "r2SCAN": -0.4, "r2SCAN_in_the_large_cell": -0.4}}], "by_fermi_level_in_HSE06": [{"fermi_level": "the valence band's top", "reaction": "Be_Ga(0) + Fe_Ga(0) → Be_Ga–Fe_Ga(+1) + e⁻", "binding_eV": {"HSE06": 0.25}}, {"fermi_level": "mid-gap", "reaction": "Be_Ga(-1) + Fe_Ga(0) → Be_Ga–Fe_Ga(-1)", "binding_eV": {"HSE06": 0.01}}, {"fermi_level": "the conduction band's bottom", "reaction": "Be_Ga(-1) + Fe_Ga(-1) → Be_Ga–Fe_Ga(-2)", "binding_eV": {"HSE06": -0.41}}], "between_neutral_defects_in_HSE06": {"binding_eV": {"HSE06": 0.23}, "with_their_carriers_in_the_crystal": []}}, "stable_charges_in_HSE06": [1, 0, -1, -2], "charge_transition_levels": [{"transition": "(+1/0)", "above_valence_band_eV": {"HSE06": 0.02, "r2SCAN": 0.11, "r2SCAN_in_the_large_cell": 0.11}, "below_conduction_band_in_HSE06_eV": 3.17}, {"transition": "(0/-1)", "above_valence_band_eV": {"HSE06": 0.62, "r2SCAN": 0.48, "r2SCAN_in_the_large_cell": 0.47}, "below_conduction_band_in_HSE06_eV": 2.57}, {"transition": "(-1/-2)", "above_valence_band_eV": {"HSE06": 3.18, "r2SCAN": 2.92, "r2SCAN_in_the_large_cell": 2.91}, "below_conduction_band_in_HSE06_eV": 0.02}], "parts_alone": {"Be_Ga": {"stable_charges_in_HSE06": [0, -1], "charge_transition_levels": [{"transition": "(0/-1)", "above_valence_band_eV": {"HSE06": 0.41, "r2SCAN": -0.09}, "below_conduction_band_in_HSE06_eV": 2.79}]}, "Fe_Ga": {"stable_charges_in_HSE06": [0, -1], "charge_transition_levels": [{"transition": "(0/-1)", "above_valence_band_eV": {"HSE06": 2.75, "r2SCAN": 2.51, "r2SCAN_in_the_large_cell": 2.51}, "below_conduction_band_in_HSE06_eV": 0.45}]}}, "states": [{"method": "HSE06", "charge": 2, "stable_for_fermi_levels_eV": null, "net_spin_μB": 2, "structure": "One Be lies 0.41 Å from a 4-fold site of Ga, with 3 N at 1.71 Å. One Fe lies on a 4-fold site of Ga, with 4 N at 1.66 to 1.80 Å. Those two atoms are 3.55 Å apart. Its largest moments, in μB, are 2.02 on Fe.", "energy_eV": {"HSE06": 2997.679}, "of_which_Kumagai_Oba_correction_eV": 0.466}, {"method": "HSE06", "charge": 1, "stable_for_fermi_levels_eV": [0.0, 0.02], "net_spin_μB": 3, "structure": "One Be lies 0.38 Å from a 4-fold site of Ga, with 3 N at 1.72 Å. One Fe lies on a 4-fold site of Ga, with 4 N at 1.76 to 1.92 Å. Those two atoms are 3.49 Å apart. Its largest moments, in μB, are 3.25 on Fe, -0.26 on N, 0.17 on N and -0.10 on N.", "energy_eV": {"HSE06": 2997.485}, "of_which_Kumagai_Oba_correction_eV": 0.073, "nearest_atoms": ["Be 0.78 -0.45 -1.49", "Fe -0.78 0.45 1.49", "N -0.69 0.40 -1.75", "N 2.26 0.39 -1.73", "N 0.79 -2.16 -1.72", "N 0.66 -0.44 1.03", "N -2.30 -0.44 0.87", "N -0.80 0.45 3.37", "N -0.81 2.26 0.86"], "next_state_found": {"method": "HSE06", "higher_by_eV": {"HSE06": 0.18}, "net_spin_μB": 1, "structure": "One Be lies 0.40 Å from a 4-fold site of Ga, with 3 N at 1.72 Å. One Fe lies on a 4-fold site of Ga, with 4 N at 1.67 to 1.85 Å. Those two atoms are 3.50 Å apart. Its largest moments, in μB, are 0.98 on Fe and 0.10 on N."}}, {"method": "HSE06", "charge": 0, "stable_for_fermi_levels_eV": [0.02, 0.62], "net_spin_μB": 4, "structure": "One Be lies 0.39 Å from a 4-fold site of Ga, with 3 N at 1.71 to 1.73 Å. One Fe lies on a 4-fold site of Ga, with 4 N at 1.86 to 1.95 Å. Those two atoms are 3.49 Å apart. Its largest moments, in μB, are 3.91 on Fe, -0.42 on N, 0.15 on N, 0.13 on N and 0.13 on N. With opposed moments it may be a broken-symmetry stand-in, in which case the true spin state and the gaps to other spins may differ.", "energy_eV": {"HSE06": 2997.51}, "of_which_Kumagai_Oba_correction_eV": 0, "nearest_atoms": ["Be -0.95 0.55 1.35", "Fe 0.95 -0.55 -1.35", "N -0.66 2.08 0.65", "N -2.13 -0.47 0.65", "N -0.65 0.38 3.05", "N 1.12 -0.65 0.49", "N -0.62 0.36 -2.02", "N 2.56 0.36 -1.98", "N 0.96 -2.40 -1.99"], "next_state_found": {"method": "HSE06", "higher_by_eV": {"HSE06": 0.22}, "net_spin_μB": 6, "structure": "One Be lies 0.45 Å from a 4-fold site of Ga, with 3 N at 1.71 Å. One Fe lies on a 4-fold site of Ga, with 4 N at 1.96 to 1.98 Å. Those two atoms are 3.16 Å apart. Its largest moments, in μB, are 4.14 on Fe, 0.80 on N, 0.18 on N, 0.17 on N, 0.16 on N and 0.15 on N."}}, {"method": "HSE06", "charge": -1, "stable_for_fermi_levels_eV": [0.62, 3.18], "net_spin_μB": 5, "structure": "One Be lies on a 4-fold site of Ga, with 4 N at 1.82 to 1.84 Å. One Fe lies on a 4-fold site of Ga, with 4 N at 1.95 to 1.99 Å. Those two atoms are 3.13 Å apart. Its largest moments, in μB, are 4.13 on Fe, 0.19 on N, 0.16 on N, 0.16 on N and 0.15 on N.", "energy_eV": {"HSE06": 2998.132}, "of_which_Kumagai_Oba_correction_eV": 0.232, "nearest_atoms": ["Be 1.57 0.00 0.01", "Fe -1.57 0.00 -0.01", "N 3.05 0.86 -0.60", "N 1.56 -1.73 -0.60", "N 0.08 0.87 -0.60", "N 1.56 0.00 1.84", "N -1.63 -1.86 -0.64", "N -1.63 0.00 1.97", "N -3.22 0.92 -0.64"]}, {"method": "HSE06", "charge": -2, "stable_for_fermi_levels_eV": [3.18, 3.2], "net_spin_μB": 4, "structure": "One Be lies on a 4-fold site of Ga, with 4 N at 1.75 to 1.86 Å. One Fe lies on a 4-fold site of Ga, with 4 N at 2.01 to 2.09 Å. Those two atoms are 3.10 Å apart. Its largest moments, in μB, are 3.62 on Fe.", "energy_eV": {"HSE06": 3001.309}, "of_which_Kumagai_Oba_correction_eV": 0.802, "nearest_atoms": ["Be 0.77 1.34 0.02", "Fe -0.77 -1.34 -0.02", "N -0.68 0.58 -0.58", "N 0.81 3.08 -0.57", "N 2.29 0.46 -0.57", "N 0.79 1.33 1.88", "N 0.86 -2.41 -0.65", "N -2.45 -2.39 -0.64", "N -0.80 -1.43 2.07"]}], "search": {"charges_tried": [-3, -2, -1, 0, 1, 2, 3], "r2SCAN_relaxations_in_the_small_cell": 437, "r2SCAN_relaxations_in_the_main_cell": 38, "HSE06_relaxations": 20}, "host_crystal": {"lattice": "relaxed in r²SCAN", "primitive_cell_Å": ["3.1830 0.0000 0.0000", "-1.5915 2.7566 0.0000", "0.0000 0.0000 5.1833"], "atoms_Å": ["Ga 0.0000 1.8377 0.0001", "Ga 1.5915 0.9189 2.5917", "N 0.0000 1.8377 1.9530", "N 1.5915 0.9189 4.5447"], "static_permittivity_in_r2SCAN_xx_yy_zz": [9.6, 9.6, 10.6], "supercells": {"small": {"atoms": 72, "nearest_image_Å": 9.9}, "main": {"atoms": 156, "nearest_image_Å": 12.6, "matrix": [[3, -1, 1], [-2, -3, 2], [1, -2, -2]], "k_point": [0.23, 0.27, 0.25]}, "large": {"atoms": 312, "nearest_image_Å": 16.4}}}, "run_times": ["search of many r²SCAN relaxations, four at a time, in the small cell, 10 runs (72 atoms): 904 to 3,379 s each on 16 vCPUs (AMD EPYC).", "r²SCAN relaxation, in the main cell, 43 runs: 49 to 397 s each on 8 vCPUs (AMD EPYC, Intel Xeon).", "HSE06 band edges, in the primitive cell (4 atoms): 11 s on 32 vCPUs (AMD EPYC).", "r²SCAN band edges, in the primitive cell, 2 runs (4 atoms): 6 to 9 s each on 32 vCPUs (AMD EPYC).", "HSE06 relaxation, in the main cell, 21 runs: 6 to 27 s each on one H100.", "r²SCAN relaxation, in the large cell: 58 s on 32 vCPUs (AMD EPYC).", "r²SCAN relaxation, in the large cell, 5 runs: 9 to 12 s each on one H100."]}